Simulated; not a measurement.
{"formula": "TiFe", "space_group": "Pm-3m", "property": "sound speeds, the Debye temperature, and rough estimates of the thermal conductivity", "method": {"name": "Christoffel's equation for sound, starting from the crystal as relaxed in vdW-DF2", "program": "VASP 6.6.1", "run_in": "vdW-DF2", "by_quantity": ["Debye temperature, longitudinal speed of sound, transverse speed of sound: vdW-DF2, from the elastic constants"], "in_general": "The elastic constants, from strained cells in the ground state's own method, give the speeds and the Debye temperature. Cahill's model gives the conductivity of a glass, and Slack's formula a rough one for the crystal, with no scattering calculated and the anharmonicity guessed from Poisson's ratio. In our test on 51 measured crystals, with r²SCAN's elastic constants, Slack's was typically off by a factor of 2.6, either way. The ground state's own program gives the stresses. Our own scripts fit the elastic constants to them, and apply the published formulas."}, "values": {"longitudinal_sound_speed_of_a_polycrystal_in_km/s": 6.77, "shear_sound_speed_of_a_polycrystal_in_km/s": 3.71, "Debye_mean_of_the_sound_speeds_in_km/s": 4.1, "highest_sound_speed_in_any_direction_in_km/s": 7.35, "lowest_sound_speed_in_any_direction_in_km/s": 3.28, "acoustic_impedance_of_a_polycrystal_in_MRayl": 43.0, "Debye_temperature_from_the_elastic_constants_in_K": 513, "least_lattice_thermal_conductivity_at_300_K_by_Cahill's_model_in_W/(m_K)": 1.15, "lattice_thermal_conductivity_at_300_K_by_Slack's_formula_in_W/(m_K)": null}, "structure": {"cell": {"a": 3.003}, "sites": [["Ti", "1a", 0, 0, 0], ["Fe", "1b", 0.5, 0.5, 0.5]], "relaxed_in": "vdW-DF2", "starting_structure": "a measured one from the Crystallography Open Database"}, "notes_on_the_results": {"notes": ["Sound, from the elastic constants by VASP's vdW-DF2: in a polycrystal 6.77 km/s lengthwise and 3.71 in shear, from a bulk modulus of 174 GPa, a shear modulus of 87.7 GPa and a density of 6.36 g/cm³. Its acoustic impedance is 43.0 MRayl.", "The three waves' speeds in km/s are 7.35, 3.28 and 3.28 along a. Over all directions they range from 3.28 to 7.35.", "Debye temperature: 513 K, from a mean speed of 4.10 km/s, which is over the single crystal's directions and weights the slowest waves most.", "Cahill's model gives 1.15 W/(m K) at 300 K for the conductivity that its lattice would have as a glass, which is roughly the least that it could have.", "In vdW-DF2 it is a metal, whose electrons carry and scatter heat, so Slack's estimate is left out."]}, "run_times": {"this_calculation": ["The learned potential PET-OMat, finite-difference Hessian to precondition DFT's relaxation, 2 runs (2 atoms): 1 s each on 4 vCPUs (Intel Xeon).", "VASP, vdW-DF2 relaxation in a fixed cell for the elastic constants, 2 runs (2 atoms, 27×27×27 k-mesh, 1 step): 3.7 to 4.0 min each on 16 vCPUs.", "Together these used 2.1 vCPU-hours."]}}